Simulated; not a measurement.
{"formula": "CsTlBr3", "space_group": "R-3", "property": "refractive index and optical absorption", "method": {"name": "r²SCAN+rVV10 by independent particles, moved to HSE06's gap, without excitons, local fields, phonons or spin–orbit coupling", "program": "dft", "known_error": "In our tests on 54 crystals with direct gaps over 1.2 eV, it missed the refractive index measured below the gap by 3% on average, while Abbe numbers were about a quarter too high, and absorption near the edge was often only half the measured."}, "notes": ["The onsets share the error of HSE06's gap. In our tests on 150 semiconductors to which it gave 1 to 4 eV, HSE06 missed the measured gap by 0.3 eV on average, and was up to about 1 eV too narrow in ionic ones.", "Coordinates of k are in the reciprocal axes of the conventional cell."], "caution": "Some of these results are doubtful; see the notes after them.", "structure": {"cell": {"a": 8.32, "c": 19.149}, "sites": [["Cs", "6c", 0, 0, 0.2503], ["Tl", "3a", 0, 0, 0], ["Tl", "3b", 0, 0, 0.5], ["Br", "18f", 0.0253, 0.4558, 0.749]], "relaxed_in": "r²SCAN+rVV10", "starting_structure": "a calculated one from the Open Quantum Materials Database"}, "values": {"refractive_index_at_long_wavelengths": 2.28, "electronic_permittivity": 5.2, "refractive_index_at_589_nm": 1.29, "refractive_index_at_589_nm_by_polarisation": {"across c": 1.2, "along c": 1.46}, "birefringence_at_long_wavelengths": 0.105, "birefringence_at_589_nm": 0.26, "abbe_number": null, "onset_of_direct_absorption_at_1_per_μm_eV": 1.65, "onset_above_band_gap_eV": 0.61, "onset_of_direct_absorption_at_10_per_μm_eV": 1.65, "direct_absorption_at_589_nm_per_μm": 17, "efficiency_of_an_ideal_solar_cell_0.5_μm_thick_by_direct_absorption_percent": 16.2}, "ground_state": {"method": "r²SCAN+rVV10", "program": "dft", "energy_above_hull_meV_per_atom": 18, "magnetic_order": "none"}, "notes_on_the_results": {"notes": ["Every transition is moved up by 0.39 eV, which makes the least direct gap 1.65 eV, as in HSE06. The band gap in HSE06 is 1.04 eV, and without phonons nothing is absorbed between the two.", "The transition across r²SCAN+rVV10's least direct gap, at a point near k = (0.68, −0.32, 0.31), is allowed: its Kane energy 2|p|²/m is 1.30 eV, as a mean over polarisations (1.9 across c and 0.20 along c).", "Up to 9 eV, the mean ε₂, smoothed by 0.1 eV, has peaks of 9.2 at 1.8 eV, 2.4 at 3.1 eV, 2.4 at 5.3 eV and 3.3 at 6.3 eV.", "Light of 589 nm lies above the direct gap, so the index there is the real part of a complex one, which we haven't tested and which can change fast with the wavelength. The mean index rises by 0.1382 from 656 to 486 nm, for an Abbe number of 2.1, which doesn't count, since the crystal absorbs at or near those wavelengths.", "Sunlight (AM1.5G) offers 45.9 mA/cm² above the band gap of 1.04 eV, of which a film 500 nm thick on a mirror, with no reflection at its front, absorbs 24.0 by direct transitions. With only the radiative loss of a perfect absorber with that gap, a film's efficiency would be 16.2%. With so indirect a gap a real film also absorbs with a phonon's help, as silicon does, and could be far more efficient.", "The remaining notes are on the crystal's structure and ground state.", "At its size, the gap in r²SCAN+rVV10 is typically 20 to 40% too narrow, by our tests, and can be under half the real one."]}, "run_times": {"this_property": ["HSE06 single point with band energies (10 atoms, 50 k-points, bands at 4 k-points): 17 s on 16 vCPUs (AMD EPYC).", "r²SCAN+rVV10 single point with independent-particle optics (10 atoms, 98 k-points, 108 bands, k·p interpolation between the k-points): 58 s on 4 vCPUs (Intel Xeon).", "r²SCAN+rVV10 single point with independent-particle optics (10 atoms, 98 k-points, 1 k-point for the optics, 18 empty bands): 38 s on 4 vCPUs (Intel Xeon).", "Together these used 11 vCPU-minutes."]}}